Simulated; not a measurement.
{"formula": "Rb2AgNbS4", "space_group": "Fddd", "property": "orbital make-up of the electronic states", "method": {"name": "r²SCAN+rVV10, with Löwdin's projections of the states", "program": "our DFT code", "known_error": "In our tests on 61 crystals, our DFT code and VASP agreed within 0.05 eV on a centre and 1 point on a share nine times in ten, but another choice of orbitals often changes a share by 10 to 60% of itself, and typically moves a centre by 0.1 eV, or by 0.3 for an early metal's d and 0.7 for a metal's p."}, "notes": ["Our DFT code projects the states on free atoms' orbitals, made orthogonal by Löwdin's method, and our own script averages over energy, so counts and shares are approximate.", "A shell's centre is the mean energy of the middle 80% of its filled states, over all its element's atoms, and its marks are the means around their 10% and 90% points. Its count includes its share of the bonds, so a formally empty shell has one too.", "Energies are from the valence-band top, and states are counted down to −12 eV, or −17 for Rb 4p, Nb 4d and S 3p. A shell may have gaps between its marks, so its centre is a mean and needn't be a level. Weight in a distant band can pull a mark far out, and the centre too.", "The shares of the highest filled and the lowest empty state are means over any states that are degenerate with them. Those within 0.3 eV can differ, since a flatter band nearby can outweigh that state.", "The rest of the states lies in shells that aren't named, such as most elements' outer s, or in no orbital, as between the atoms. Most metals' empty p shells aren't projected on, so their neighbours' counts and shares take in part of that weight.", "These states are calculated without spin–orbit coupling, which would split Rb 4p.", "The remaining notes are on the crystal's structure and ground state.", "r²SCAN+rVV10 puts Cu's and Ag's filled d levels too high, so such a compound's gap is typically 0.6 to 1.1 eV too narrow, and can close."], "structure": {"origin_choice": 2, "cell": {"a": 5.906, "b": 13.459, "c": 23.266}, "sites": [["Rb", "16g", 0.125, 0.125, 0.4443], ["Ag", "8a", 0.125, 0.125, 0.125], ["Nb", "8b", 0.125, 0.125, 0.625], ["S", "32h", 0.0917, 0.2737, 0.9322]], "relaxed_in": "r²SCAN+rVV10", "starting_structure": "a measured one from the Crystallography Open Database"}, "values": {"filled_shells": {"Rb 4p": {"electrons_per_atom": 6.0, "centre_eV": -10.27, "lower_mark_eV": -10.4, "upper_mark_eV": -10.2}, "Ag 4d": {"electrons_per_atom": 9.8, "centre_eV": -3.45, "lower_mark_eV": -4.3, "upper_mark_eV": -1.2}, "Nb 4d": {"electrons_per_atom": 4.0, "centre_eV": null, "lower_mark_eV": null, "upper_mark_eV": -1.7}, "S 3p": {"electrons_per_atom": 4.7, "centre_eV": -1.95, "lower_mark_eV": -3.8, "upper_mark_eV": -0.4}}, "shares_within_0.3_eV_of_the_valence_band_top_percent": {"S 3p": 81, "Ag 4d": 16, "Nb 4d": 1, "the rest": 2}, "shares_within_0.3_eV_of_the_conduction_band_bottom_percent": {"Nb 4d": 57, "S 3p": 30, "Ag 4d": 2, "the rest": 11}, "shares_of_the_highest_filled_state_percent": {"S 3p": 82, "Ag 4d": 16, "the rest": 2}, "shares_of_the_lowest_empty_state_percent": {"Nb 4d": 59, "S 3p": 21, "the rest": 20}}, "ground_state": {"method": "r²SCAN+rVV10", "program": "our DFT code", "energy_above_hull_meV_per_atom": 0, "magnetic_order": "none"}, "notes_on_the_results": {"notes": ["Part of Nb 4d lies far down, among the s bands, which pull its lower mark down to −8.5 eV, and can pull its centre too, which comes out at −2.82 eV, so neither is given as a value.", "The highest energy at which Rb 4p holds most of the states is −10.15 eV, and the next band begins 5.40 eV above that."]}, "run_times": {"this_property": ["Our DFT code, r²SCAN+rVV10 single point with density of states (16 atoms, 5×5×5 k-mesh, 11×11×11 k-mesh for the density of states): 64 s on 16 vCPUs (AMD EPYC)."]}}